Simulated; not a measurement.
{"formula": "Mg3PdIn", "space_group": "C2/m", "property": "Bader charges", "method": {"name": "r²SCAN, with Bader's analysis of the density", "program": "our DFT code", "known_error": "In our tests on over 100 crystals, our DFT code's and VASP's mean charges of an element differed by 0.01 e in the median, and by about 0.3 e at most, in perchlorates, where our DFT code's match a calculation with all the electrons."}, "notes": ["A Bader charge is not an oxidation state: in a salt it's usually smaller, and in an alloy it also counts how the atoms share the space.", "Our own script averages the atoms' charges, and gives any maximum of the density on a bond between two like atoms of a non-metal or metalloid to those atoms.", "Electrons between the atoms, as in an electride, count as an atom's unless the density has a maximum there."], "values": {"mean_charges_e": {"Mg": 1.45, "Pd": -2.59, "In": -1.76}, "mean_basin_volumes_Å3": {"Mg": 7.9, "Pd": 37.2, "In": 41.9}}, "structure": {"cell": {"a": 10.196, "b": 4.572, "c": 8.832, "beta": 92.78}, "sites": [["Mg", "4i", 0.0918, 0, 0.3612], ["Mg", "4i", 0.1293, 0, 0.8991], ["Mg", "4i", 0.3865, 0, 0.3647], ["Pd", "4i", 0.2462, 0, 0.6162], ["In", "4i", 0.4118, 0, 0.8688]], "relaxed_in": "r²SCAN", "starting_structure": "a calculated one from the Alexandria database"}, "ground_state": {"method": "r²SCAN", "program": "our DFT code", "energy_above_hull_meV_per_atom": 21, "magnetic_order": "none"}, "run_times": {"this_property": ["Our DFT code, r²SCAN single point with Bader charges (10 atoms, 432 k-points): 11 s on 16 vCPUs (AMD EPYC)."]}}